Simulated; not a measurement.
{"formula": "C8H32Mg2N2O24", "space_group": "P-1", "property": "band gap", "method": {"name": "HSE06, without phonons or spin–orbit coupling, but for the values that name the coupling", "program": "dft", "known_error": "In our tests on crystals of molecules or rare-gas atoms, HSE06's gap was 2 to 4.6 eV narrower than our G₀W₀'s and 3.8 narrower than one measured band gap, though 0.3 above one edge of absorption."}, "notes": ["Coordinates of k are in the reciprocal axes of the conventional cell."], "caution": "The crystal's structure or ground state is in some doubt; see the notes after the results.", "structure": {"cell": {"a": 6.59, "b": 9.133, "c": 10.601, "alpha": 102.09, "beta": 105.97, "gamma": 99.78}, "sites": [["N", "2i", 0.0675, 0.3637, 0.4834], ["H", "2i", -0.0638, 0.333, 0.1608], ["H", "2i", -0.0353, 0.5757, 0.1344], ["H", "2i", 0.0805, 0.3568, 0.9897], ["H", "2i", 0.1719, 0.0422, 1.0097], ["H", "2i", 0.2128, 0.958, 0.882], ["H", "2i", 0.1497, 0.1755, 0.4177], ["H", "2i", 0.2238, 0.041, 0.6452], ["H", "2i", 0.2512, 0.2181, 0.6613], ["H", "2i", 0.19, 0.4047, 0.2157], ["H", "2i", 0.2923, 0.8284, 0.4644], ["H", "2i", 0.3092, 0.1843, 0.3378], ["H", "2i", 0.3469, 0.7238, 0.3458], ["H", "2i", 0.3584, 0.824, 0.107], ["H", "2i", 0.4114, 0.337, 0.9302], ["H", "2i", 0.4422, 0.703, 0.9476], ["H", "2i", 0.4402, 0.9839, 0.2164], ["Mg", "2i", 0.0631, 0.882, 0.2331], ["C", "2i", 0.1307, 0.6305, 0.587], ["C", "2i", 0.2001, 0.4939, 0.5703], ["C", "2i", 0.2677, 0.7792, 0.6892], ["C", "2i", 0.4268, 0.4891, 0.6476], ["O", "2i", 0.0832, 0.3369, 0.8949], ["O", "2i", 0.0522, 0.4047, 0.1481], ["O", "2i", 0.143, 0.0383, 0.9143], ["O", "2i", 0.1504, 0.1238, 0.6597], ["O", "2i", 0.2003, 0.1103, 0.353], ["O", "2i", 0.2816, 0.7913, 0.8115], ["O", "2i", 0.2437, 0.7839, 0.3657], ["O", "2i", 0.3474, 0.8843, 0.6442], ["O", "2i", 0.3086, 0.9146, 0.1466], ["O", "2i", 0.4526, 0.363, 0.6698], ["O", "2i", 0.429, 0.3873, 0.3169], ["O", "2i", 0.5575, 0.3253, 0.9694]], "relaxed_in": "r²SCAN+rVV10", "starting_structure": "a measured one from the Crystallography Open Database"}, "values": {"band_gap_eV": 4.31, "gap_type": "indirect", "valence_top_at": "zone-boundary point k = (0, 0, 0.5)", "conduction_bottom_at": "zone-boundary point k = (0.5, 0, −0.5)", "least_direct_gap_eV": 4.36, "least_direct_gap_at": "zone-boundary point k = (0, 0, 0.5)", "band_gap_with_spin_orbit_eV": 4.31}, "ground_state": {"method": "r²SCAN+rVV10", "program": "dft", "energy_above_hull_meV_per_atom": 71, "band_gap_eV": 3.08, "magnetic_order": "none"}, "notes_on_the_results": {"notes": ["Spin–orbit coupling doesn't change the gap in r²SCAN on this structure, and so is taken not to change HSE06's.", "The remaining notes are on the crystal's structure and ground state.", "The crystal's relaxation moved far from the starting structure."]}, "run_times": {"this_property": ["HSE06 single point with band energies (68 atoms, 12 k-points, bands at 6 k-points): 71 s on 16 vCPUs (Intel Xeon).", "r²SCAN single point, 2 runs (68 atoms): 21 s (24 k-points) and 25 s (72 k-points) on 16 vCPUs (Intel Xeon).", "r²SCAN single point with band energies, 2 runs (68 atoms, 24 k-points): 21 s (bands at 29 k-points) and 63 s (bands at 86 k-points) on 16 vCPUs (Intel Xeon).", "r²SCAN+SOC single point with band energies (68 atoms, 24 k-points, with a search for the band edges over many further k-points): 29 s on 16 vCPUs (Intel Xeon).", "Together these used 61 vCPU-minutes.", "Of these, the runs added for a study of the band edges with spin–orbit coupling (methods run: r²SCAN, r²SCAN+SOC) used 42 vCPU-minutes.", "A calculation may also rest on runs that weren't added for it."]}}